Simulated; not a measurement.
{"formula": "FeCH3PO3·H2O", "space_group": "P2_1", "property": "magnetic ground state among collinear orders", "method": {"name": "r²SCAN+rVV10", "program": "dft", "known_error": "On insulators without a U in our tests, it told rightly whether a magnet has a net moment or is an antiferromagnet in 124 of 135, missed measured ordered moments by 0.4 μB on average, and gave an order to 9 of 22 that really have none. Its competing phases and elements may have used one too. Put on one zero, their energies agreed within 0.13 meV per atom in nine of ten, but about one magnetic run in fifty ended in another state."}, "notes": ["The moments are spins alone, and a site's is that within a sphere whose radius is about 0.4 of its atom's shortest bond.", "Without a U, the gap in r²SCAN+rVV10 of a compound with moments on an open d shell can be several times too narrow."], "caution": "Some of these results are doubtful; see the notes after them.", "values": {"magnetic_order": "antiferromagnetic", "kind_of_order_is_decided_in_this_method": true, "net_moment_μB_per_formula_unit": 0.0, "site_moments_μB": {"Fe": [3.37, -3.37]}, "list_of_orders_from_another_structure_or_filling": [{"order": "spins opposed in half of the Fe–Fe pairs at 3.72 Å, none at 4.75 Å and all at 8.60 Å", "energy_meV_per_magnetic_atom": -27}, {"order": "spins opposed in half of the Fe–Fe pairs at 3.72 Å, none at 4.75 Å and none at 8.60 Å", "energy_meV_per_magnetic_atom": -27}, {"order": "spins opposed in half of the Fe–Fe pairs at 3.72 Å, all at 4.75 Å and all at 8.60 Å", "energy_meV_per_magnetic_atom": -25}, {"order": "the ground state's order (spins opposed in all of the Fe–Fe pairs at 3.72 Å, none at 4.75 Å and none at 8.60 Å)", "energy_meV_per_magnetic_atom": -12.5}, {"order": "parallel spins", "energy_meV_per_magnetic_atom": 0}]}, "structure": {"cell": {"a": 5.662, "b": 4.751, "c": 8.596, "beta": 90.47}, "sites": [["Fe", "2a", 0.2458, 0, 0.4737], ["H", "2a", 0.0804, 0.4263, 0.9465], ["H", "2a", 0.0866, 0.3939, 0.2861], ["H", "2a", 0.2536, 0.1203, 0.9115], ["H", "2a", 0.3571, 0.4511, 0.2976], ["H", "2a", 0.3925, 0.444, 0.9623], ["C", "2a", 0.2458, 0.3485, 0.8986], ["P", "2a", 0.2614, 0.4364, 0.697], ["O", "2a", 0.0533, 0.287, 0.6106], ["O", "2a", 0.2401, 0.3025, 0.2835], ["O", "2a", 0.2543, 0.7526, 0.6782], ["O", "2a", 0.4868, 0.2978, 0.6288]], "relaxed_in": "r²SCAN+rVV10", "starting_structure": "a calculated one from the Materials Project"}, "ground_state": {"method": "r²SCAN+rVV10", "program": "dft", "energy_above_hull_meV_per_atom": 44}, "notes_on_the_results": {"notes": ["By their coarse meshes of k-points, the list's energies can be several meV off.", "The runs in the list of orders had another structure, spin state or filling of the orbitals than the ground state, so their energies don't measure the coupling of its spins.", "The crystal's relaxation began in space group Pc with 24 atoms in the primitive cell, and didn't keep that symmetry.", "Spins are opposed in all of the Fe–Fe pairs at 3.69 Å and in all at 3.76 Å. The spins form alternating (100) layers, 2.9 Å apart.", "This is the lowest state found from 20 collinear starts. The list's distances and energies, per Fe, are from rougher runs with fewer k-points, on one structure from earlier in the search, far from the final one. With the two compared states relaxed and with the full k-points, this state lies 11.2 meV per Fe below parallel spins. The order that is lowest in the list has no final run to set against this one, so the pattern of the opposed spins is in doubt. The list leaves out further states, from 0.0 up.", "Parallel spins gain 23 meV per Fe by a distortion that changes the crystal's symmetry, to which an opposed order led, and the comparison allows for that."]}}